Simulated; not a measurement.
{"formula": "CsScTe2", "space_group": "R-3m", "property": "effective masses", "method": {"name": "r²SCAN+rVV10 without spin–orbit coupling or phonons, as the bare bands' conductivity masses, averaged over each edge's carriers at 300 K", "program": "The DFT code and BoltzTraP2 26.3.1", "known_error": "In our tests against HSE06 with spin–orbit coupling, r²SCAN's mean masses were 8% off for the electrons of 12 semiconductors and 13% off for the holes of nine, which were mostly too light."}, "notes": ["A carrier's mass is the harmonic mean over directions.", "The distance to the next band is the least at one k-point, among the states within 0.1 eV of the edge.", "Spin–orbit coupling on its heavy atoms can change the masses markedly.", "Spin–orbit coupling splits a degenerate valence top, and can make the holes' density-of-states mass lighter.", "Coordinates of k are in the reciprocal axes of the conventional cell.", "The remaining notes are on the crystal's structure and ground state.", "Without spin–orbit coupling, a narrow gap in r²SCAN+rVV10 of a compound of Sb, Te, Hg or Tl can be too wide as well as too narrow.", "With spin–orbit coupling a gap in r²SCAN+rVV10 is usually too narrow, so it needn't be nearer the real one than the gap without."], "values": {"electron_mass_mₑ": 0.59, "electron_masses_by_direction_mₑ": {"in the ab plane": 0.52, "along c": 0.78}, "electron_density_of_states_mass_mₑ": 1.5, "effective_density_of_conduction_states_at_300_K_per_cm3": 4.8e+19, "conduction_bottom_at": "zone-boundary point k = (0, 0.5, 1)", "distance_to_the_next_conduction_band_eV": 1.11, "hole_mass_mₑ": 0.45, "hole_masses_by_direction_mₑ": {"in the ab plane": 0.32, "along c": 3.1}, "hole_density_of_states_mass_mₑ": 0.99, "effective_density_of_valence_states_at_300_K_per_cm3": 2.5e+19, "valence_top_at": "Γ", "distance_to_the_next_valence_band_eV": 0.0}, "structure": {"cell": {"a": 4.316, "c": 26.364}, "sites": [["Cs", "3a", 0, 0, 0], ["Sc", "3b", 0, 0, 0.5], ["Te", "6c", 0, 0, 0.2274]], "relaxed_in": "r²SCAN+rVV10", "starting_structure": "a calculated one, made by putting other elements into a structure from the Materials Project or the Crystallography Open Database and relaxing it with the learned potential PET-OMat"}, "ground_state": {"method": "r²SCAN+rVV10", "program": "dft", "energy_above_hull_meV_per_atom": 0, "magnetic_order": "none"}, "notes_on_the_results": {"notes": ["Two bands meet at the valence top, to within 5 meV."]}, "run_times": {"this_property": ["r²SCAN+rVV10 single point with band energies, 4 runs (4 atoms, 81 k-points): from 10 s (bands at 50 k-points) to 24 s (bands at 211 k-points) on 4 vCPUs (Intel Xeon), summing to 66 s.", "r²SCAN+rVV10 single point with band energies, 2 runs (4 atoms, 81 k-points, bands at 320 k-points): 8 to 9 s each on 16 vCPUs (Intel Xeon).", "BoltzTraP2, band interpolation and Boltzmann transport (4 atoms, 4 bands, 721 irreducible k-points): 23 s on 4 vCPUs (Intel Xeon).", "Together these used 10 vCPU-minutes."]}}